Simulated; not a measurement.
{"property": "binding of a point defect to a dislocation", "host": "Si", "host_structure": "diamond-cubic", "dislocation": "Frank partial of interstitial type", "burgers_vector": "1/3⟨111⟩, 3.14 Å long", "line": "⟨110⟩", "fault_plane": "{111}", "form": "5/7 ring, with every atom fourfold (rings as seen along the line)", "defect": "O in place of Si", "series": ["Substitutes for Si, and its vacancy, at the Frank partial of interstitial type in Si, by defect", "O in place of Si at the dislocations of Si, by dislocation", "Substitutional O at the Frank partial of interstitial type in diamond-cubic elements, by host"], "definition": "The defect's energy in the perfect crystal less that at its best place found at the core, each over the same cell without it, so that a positive value means attraction. The defect is defined by the atoms added and removed, and may take any shape. The main value has the Fermi level at the middle of each method's own gap, and on each side the charge that HSE06 makes stable there, among those found. The cores' own bands keep their filling.", "cell": "A periodic cell of 624 atoms, 15.4 Å long along the line, has two straight dislocations of opposite sign, joined by a ribbon of extrinsic stacking fault. Each lies 19 Å from the nearest other, and the cell was strained to cancel its mean stress, except along the line. One dislocation takes the defect.", "method": "Plane-wave PAW DFT in our DFT code, at 0 K, with no vibrations or spin–orbit coupling. Every run has a cutoff of 330 eV (the middle of its fade, and below the program's default for many elements) and Gaussian smearing of 0.01 eV. r²SCAN relaxed the structures, at its own lattice. The values in HSE06 and a dielectric-dependent r²SCAN hybrid (8.5% exact exchange, which is 1/ε∞ in r²SCAN) are single points on those. Each supercell's energy follows our DFT code's search for lower electronic states, magnetic ones included. The reference is a perfect supercell of 576 atoms with the same length along the line. Forces are under 0.02 eV/Å, at the k-point (¼, ¼, ¼). Charged cells have Kumagai and Oba's correction, with r²SCAN's static permittivity (a mean of 11.7), and the two cells are aligned by the potential at the atoms farthest from the cores. A charge counts only where our own test finds its carriers bound to the defect, and not spread through the cell or along a core. A carrier that only a hybrid's own relaxation would trap is missed.", "search": "At the core the learned potential PET-MAD made 66 relaxations, from unlike sites and from random leaps. At each charge of the main search another learned potential relaxed 46 starts. DFT relaxed 18 structures: the lowest of those and some sites picked for their strain or bonding, and at other charges its own lowest. The perfect crystal was searched likewise, with 16 in DFT.", "known_errors": "This kind of calculation missed its small check against measurements. In Si, r²SCAN binds neutral O 44% and neutral B 90% more strongly than measured, and neutral Au 53% more weakly, though measurements average over sites. A weaker check of sites, mostly against images of nitride alloys, passed with 9 of 10: in eight cases in GaN, AlN and diamond (four from one experiment) r²SCAN puts the solute on the observed side of the core, as its size alone would, and in GaN it picks the dislocation that gathers more Al, but not the one that gathers more Mg. Binding energies in other hosts, and the charge levels, are unchecked. In 15 repeats, a cell with 1.8 times the atoms changed r²SCAN's binding by 0.025 eV (3%) on average, and by up to 0.08 eV (20%) for a charged dopant in GaAs. In 5, a longer line changed it by 0.016 eV (1%) on average. In 29 random cases, two searches from different seeds, one twice as wide and neither with exchanges of atoms, gave main values within 0.05 eV in 25. For a vacancy and an interstitial in SiC they differed by 0.6 and 0.7 eV (19 and 66%). In 6 cases the energy at some charge differed by over 0.1 eV, so the other charges and the levels are less sure. On 67 bindings in 14 semiconductors, r²SCAN in VASP differed by 0.024 eV (2%) on average, and at most by 0.18 eV (43%), for Cu in InP. That leaves out five in which VASP ended in another spin state, and those in which it gave no value. In 58 tests of r²SCAN, PBEsol and RPBE on small cells, these settings gave forces within 0.5% of those at 600 eV with the default cores.", "charge": {"at_the_core": 0, "in_the_perfect_crystal": 0}, "binding_energy_eV": {"r²SCAN": 2.05, "HSE06": 2.17, "dielectric-dependent r²SCAN hybrid": 2.14}, "agreement": "All find attraction. They span 0.12 eV, or 6% of their mean size.", "by_charge": {"+2": {"r²SCAN at the core": "leaves holes in a band", "r²SCAN in the perfect crystal": "leaves holes in a band"}, "+1": {"r²SCAN at the core": "3 Si at 1.80–1.87 Å, 1.0 μB", "r²SCAN in the perfect crystal": "2 Si at 1.70 Å, 1.0 μB, and metastable, as freeing carriers to a band gains 0.12 eV"}, "0": {"r²SCAN at the core": "2 Si at 1.71–1.72 Å, 0.0 μB", "r²SCAN in the perfect crystal": "2 Si at 1.69 Å, 0.0 μB", "binding_eV": {"r²SCAN": 2.05, "HSE06": 2.17}}, "−1": {"r²SCAN at the core": "2 Si at 1.64–1.71 Å, 1.0 μB, but not stable while the clean core is neutral, so the core itself may hold these carriers", "r²SCAN in the perfect crystal": "2 Si at 1.67 Å, 1.0 μB"}, "−2": {"r²SCAN at the core": "2 Si at 1.64–1.70 Å, 0.0 μB, but not stable while the clean core is neutral, so the core itself may hold these carriers", "r²SCAN in the perfect crystal": "not calculated"}}, "charge_levels": {"about": "Transitions between the charges that count, in eV above the perfect crystal's valence edge, so with no shallow, hydrogen-like ones. HSE06 has only the charges that r²SCAN makes stable, or nearly so, in or near its gap, at the core or in the crystal. The core's are given only within the window in which the clean core stays neutral, as judged by the clean array's bands and by opening a bond to trap two carriers.", "r²SCAN": {"crystal's_gap": 0.77, "in_the_perfect_crystal": {"0/−1": 0.64}, "window": [0.16, 0.42], "at_the_core": {"+1/0": 0.25}, "binding_eV_with_the_Fermi_level_at_the_window's_ends": [2.14, 2.05]}, "HSE06": {"crystal's_gap": 1.15, "in_the_perfect_crystal": {"+1/0": 0.06, "0/−1": 0.91}, "window": [0.19, 0.8], "at_the_core": {"+1/0": 0.45}, "binding_eV_with_the_Fermi_level_at_the_window's_ends": [2.43, 2.17]}}, "by_place": {"about": "r²SCAN's binding at each unlike place that it relaxed, with the charge 0 there and in the perfect crystal.", "columns": ["x from the core's middle (Å)", "y", "the clean site's volume (% over the crystal's)", "nearest atoms", "binding (eV)"], "rows": [[0.7, -0.5, -2.9, "2 Si at 1.71–1.72 Å", 2.05], [1.2, 1.2, -3.9, "3 Si at 1.80–1.87 Å", 2.02], [-2.7, -0.2, 5.0, "2 Si at 1.65 Å", 1.84], [2.4, 1.1, -11.9, "2 Si at 1.66–1.67 Å", 1.79], [-1.6, -0.7, 5.0, "2 Si at 1.67 Å", 1.75], [-0.4, -0.3, -2.9, "2 Si at 1.67 Å", 1.61], [-3.6, 2.9, 10.2, "2 Si at 1.69 Å", 0.62], [7.7, 9.5, 0.0, "2 Si at 1.68 Å", 0.13, "between the dislocations"]]}, "structures_in_r²SCAN": {"about": "Of the main states. Atoms are given in Å from the guest, with z along the line, and at the core y normal to {111}. The crystal's nearest neighbours are 2.36 Å apart. A Löwdin charge depends on its basis, and suits only a comparison of the two places.", "clean_core": {"period_ang": 3.85, "in_7.70_ang_of_line": {"rings_of_3_4_5_or_7_atoms": {"5": 4, "7": 6}, "atoms_without_their_four_usual_neighbours": {}}, "shortest_and_longest_bonds_ang": {"Si–Si": [2.26, 2.54]}, "least_and_greatest_bond_angle_deg": [86, 133]}, "at_the_core": {"ang_from_the_core's_middle": 0.9, "side": "the extra half-plane's (compressed)", "clean_site's_Voronoi_volume_percent_over_the_crystal's": -2.9, "clean_site's_neighbours": {"Si": 4}, "electron's_potential_energy_at_the_clean_site_over_the_far_atoms'_eV": 0.02, "nearest_atoms": "2 Si at 1.71–1.72 Å", "ang_off_its_site": 1.06, "host_atoms_that_moved_over_0.3_bonds": 0, "Lowdin_charge_e": -0.76, "moment_added_to_the_cell_muB": 0.0, "atoms": ["O 0.00 0.00 0.00", "Si 1.11 -1.26 -0.34", "Si 0.23 1.18 1.23", "Si -0.50 1.19 -2.72", "Si 2.47 -1.03 1.49", "Si 2.48 1.24 1.43", "Si -0.54 0.12 3.08", "Si -2.38 -0.30 -2.03", "Si -2.56 -0.58 2.01", "Si 1.89 1.23 -2.46", "Si 2.13 -1.01 -2.43", "Si -3.46 0.47 -0.05", "Si 0.79 -3.61 -0.30", "Si 3.14 2.00 -0.63", "Si -0.22 3.54 1.40", "Si 1.15 -1.51 3.33"]}, "in_the_perfect_crystal": {"nearest_atoms": "2 Si at 1.69 Å", "ang_off_its_site": 1.08, "host_atoms_that_moved_over_0.3_bonds": 0, "Lowdin_charge_e": -0.78, "moment_added_to_the_cell_muB": 0.0, "relaxation_volume_from_the_cell's_pressure_ang3": -14.3, "atoms": ["O 0.00 0.00 0.00", "Si -1.59 -0.26 0.50", "Si 1.23 -0.26 -1.13", "Si 1.50 0.16 2.60", "Si 0.58 2.78 1.02", "Si 0.40 0.60 -3.14", "Si -1.79 -2.58 0.71", "Si 1.52 -2.58 -1.20", "Si -2.92 0.60 -1.24", "Si -0.69 -3.38 -1.20", "Si -1.82 -0.18 -3.17", "Si -2.68 0.61 2.53", "Si 3.54 0.61 -1.04", "Si -0.58 3.59 -0.99", "Si 1.50 -2.30 2.59"]}}, "run_times": ["r²SCAN relaxation of the host alone in the dipole's cell, with a search for lower electronic states, in our DFT code (624 atoms): 403 s on 32 vCPUs (AMD EPYC).", "a search of a defect's sites and shapes, with the learned potential PET-MAD, 2 runs (576 to 624 atoms): 204 to 484 s each on 16 vCPUs (AMD EPYC, Intel Xeon).", "r²SCAN relaxation of the defect in the dipole's cell, with a search for lower electronic states, in our DFT code, 18 runs (624 atoms): 31 to 180 s each on one H100.", "relaxations with a learned potential, and not DFT, 10 runs (576 to 624 atoms): 4 to 13 s each on one shared H100.", "r²SCAN relaxation of the host after the guest has left, in the dipole's cell, with a search for lower electronic states, in our DFT code, 6 runs (624 atoms): 31 to 36 s each on one H100.", "HSE06 single point of the defect in the dipole's cell, with a search for lower electronic states, in our DFT code, 4 runs (624 atoms): 55 to 58 s each on one H100.", "HSE06 single point of the host alone in the dipole's cell, with a search for lower electronic states, in our DFT code (624 atoms): 51 s on one H200.", "r²SCAN relaxation of carriers that the clean core traps, in the dipole's cell, with a search for lower electronic states, in our DFT code, 2 runs (624 atoms): 420 to 443 s each on 32 vCPUs (AMD EPYC).", "dielectric-dependent r²SCAN hybrid single point of the defect in the dipole's cell, with a search for lower electronic states, in our DFT code (624 atoms): 77 s on one H100.", "dielectric-dependent r²SCAN hybrid single point of the host alone in the dipole's cell, with a search for lower electronic states, in our DFT code (624 atoms): 70 s on one H100.", "r²SCAN relaxation of the host alone in the perfect supercell, with a search for lower electronic states, in our DFT code (576 atoms): 321 s on 32 vCPUs (AMD EPYC).", "r²SCAN relaxation of the defect in the perfect supercell, with a search for lower electronic states, in our DFT code, 16 runs (576 atoms): 36 to 140 s each on one H100.", "HSE06 single point of the defect in the perfect supercell, with a search for lower electronic states, in our DFT code, 3 runs (576 atoms): 51 to 57 s each on one H100.", "HSE06 single point of the host alone in the perfect supercell, with a search for lower electronic states, in our DFT code (576 atoms): 47 s on one H100.", "dielectric-dependent r²SCAN hybrid single point of the defect in the perfect supercell, with a search for lower electronic states, in our DFT code (576 atoms): 66 s on one H100.", "dielectric-dependent r²SCAN hybrid single point of the host alone in the perfect supercell, with a search for lower electronic states, in our DFT code (576 atoms): 56 s on one H200."]}